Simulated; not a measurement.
{"formula": "Rb2MgPa2Te6", "space_group": "C2/m", "property": "a calculation that gave no result", "of": {"calculation": "the spins' linear response", "settings": {"transition": "Néel", "functional": "r2SCAN"}}, "method": {"name": "the spins' linear response, for the crystal as relaxed in r²SCAN+rVV10", "program": "dft"}, "notes": ["The remaining notes are on the crystal's structure and ground state.", "Few compounds of Pa have been made, so a missing competing phase is likelier than usual.", "A partly filled 5f shell has several states in r²SCAN, and a calculation can end in one that is up to 0.1 eV per atom above the lowest, with another gap and another ranking of the magnetic orders.", "With moments on an open 5f shell, the gap in r²SCAN+rVV10 was typically one to two thirds of HSE06's in our tests, both without spin–orbit coupling, which may narrow them.", "With spin–orbit coupling a gap in r²SCAN+rVV10 is usually too narrow, so it needn't be nearer the real one than the gap without.", "r²SCAN+rVV10 can choose the wrong magnetic order, or give one to a crystal that really has none."], "caution": "The crystal's structure or ground state is in some doubt; see the notes after the results.", "structure": {"cell": {"a": 7.663, "b": 13.233, "c": 8.99, "beta": 106.71}, "sites": [["Rb", "4g", 0, 0.1681, 0], ["Mg", "2c", 0, 0, 0.5], ["Pa", "4h", 0, 0.3327, 0.5], ["Te", "4i", 0.2625, 0, 0.301], ["Te", "8j", 0.2326, 0.1627, 0.6999]], "relaxed_in": "r²SCAN+rVV10", "starting_structure": "a calculated one from the Alexandria database"}, "ground_state": {"method": "r²SCAN+rVV10", "program": "dft", "energy_above_hull_meV_per_atom": 30, "magnetic_order": "antiferromagnetic"}, "notes_on_the_results": {"notes": ["The calculation in r²SCAN gave no ordering temperature. The response couldn't be completed, as happens where a moment dies on the finer mesh or the state is unstable, so there are no values.", "The remaining notes are on the crystal's structure and ground state.", "The ground state's moments on protactinium are the spins alone, without the orbital moments that spin–orbit coupling brings. The real moments on protactinium, and their order, may be quite different, or they may vanish."]}, "run_times": {"this_calculation": ["r²SCAN single point (11 atoms, 36 k-points, spin-polarised, light settings): 48 s on 4 vCPUs (Intel Xeon).", "r²SCAN single point with exchange couplings, stopped by an error (11 atoms, 63 k-points, spin-polarised): 7.6 min on 32 vCPUs (Intel Xeon).", "Together these used 4.1 vCPU-hours."]}}